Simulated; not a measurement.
{"title": "H₂O breaking the Si–O back bond of (*O)₂SiF₂, on amorphous SiO₂ with 4.1 F per nm², at site 2", "sort": "cleavage of a back bond", "process": "chemical etching, by neutral molecules or atoms in a vacuum, with no ions, light or solvent", "equation": "(*O)₂SiF₂ + H₂O(g) → (*O)SiF₂(OH) + *OH", "notation": "A star marks an atom that is bound to the rest of the solid, a dot a dangling bond, and (g) one molecule or atom in the gas.", "surface": "amorphous SiO₂ with 4.1 F per nm². The values are those of this slab's site 2 alone, and a glass's other sites can differ widely, even with the same formula.", "molecules": ["H₂O, water"], "series": [{"series": "A molecule breaks one of a surface atom's bonds (the proton's relay: none; the surface: amorphous SiO₂ with 4.1 F per nm²; the site: 2; the bond: to *O (a back bond); the atom's end groups: F₂; the atom's bonds to the solid: 2)", "what_changes": "the etchant", "here": "H₂O"}, {"series": "A molecule breaks one of a surface atom's bonds (the etchant: H₂O; the proton's relay: none; the atom's end groups: F₂; the atom's bonds to the solid: 2; the kind of bond: one to the solid)", "what_changes": "the surface and its site", "here": "amorphous SiO₂ with 4.1 F per nm²; site 2; (*O)₂SiF₂; bond to *O (a back bond)"}, {"series": "A molecule breaks one of a surface atom's bonds (the etchant: H₂O; the proton's relay: none; the surface: amorphous SiO₂ with 4.1 F per nm²; the site: 2; the atom's end groups at first: F₂; the kind of bond: one to the solid; the earlier steps' gas: HF)", "what_changes": "the number of earlier steps on that atom", "here": "0, (*O)₂SiF₂, bond to *O (a back bond)"}], "method": {"slab": "The slab was cut from a glass that the learned potential PET-MAD-S 1.6 quenched from the melt, and that r²SCAN+rVV10 relaxed to zero stress. Its lower part is held, and the cut bonds there are capped with H or OH. That potential chose which silanols to condense, and annealed the top, and r²SCAN+rVV10 then chose among several forms. F took the place of every silanol's OH, and one Si bears two. For this record DFT relaxed all but the 34 held atoms of the slab's 95 (Si₂₉H₆O₅₄F₆), in a periodic cell of 12.05 by 12.04 Å at 91° (1.45 nm²) that is 25 Å high. The cell's sides and the held atoms' places were set beforehand, with our DFT code, another plane-wave PAW code.", "dft": "Plane-wave PAW DFT in VASP 6.6.1, with a cutoff of 500 eV, the Γ point alone, Gaussian smearing of 0.01 eV and a dipole correction. Each gas is one molecule in a box, at the same cutoff. The PAW datasets are VASP's F_GW_new, H_GW, O_GW_new and Si, whose projectors are applied in real space on slabs. Structures were converged on r²SCAN+rVV10's own forces, to 0.03 eV/Å unless a doubt says otherwise, by our optimiser, in which a learned potential only chooses the next point. Each energy is then a single point from a fresh start, with its total moment held at a whole number. Where a closed shell on a slab had orbitals that polarise easily, or a narrow gap, a start with opposed moments was tried too, and a triplet if that won, if the gap was narrow or, in r²SCAN+rVV10, if one atom had filled and empty levels close together. A molecule with a small gap was tried at other total moments. Other methods began from r²SCAN+rVV10's moments, and on a slab kept an open shell's total. The lowest state is given, and that search can miss a lower one. The values in HSE06-D3(BJ), rev-vdW-DF2 and RPBE are such single points on r²SCAN+rVV10's structures, and not those methods' own minima or saddles. RPBE has no dispersion term, so can put a state that dispersion binds, as it does a large adsorbed molecule, far too high. Short launches in RPBE start each run, seed its spins, and print the charges of r²SCAN+rVV10's orbitals, which they then hold still. Their energies and forces, of which VASP can warn, aren't used. HSE06's exact exchange is on VASP's coarser grid (PRECFOCK = Fast), which by an estimate puts about 1% of such cases off by 0.02 to 0.05 eV, or over 10% of a small value.", "search": "Paths were searched with the potential PET-MAD (PET-MAD-S 1.6, learned from r²SCAN without spin), with D3(BJ) added. From 2 choices of reacting atoms it relaxed 109 poses with the bonds half made, tried to climb from 15 of them to saddles, and drove the bonds from 10 other starts, and found 25 paths, repeats included. 7 of the lowest paths were then tried in DFT. The record gives one that runs downhill from the gas if there is one, and otherwise the lowest, preferring those without side reactions. Each saddle has a negative curvature in DFT, and was followed down on both sides. A lower path, or another reaction altogether, may exist. Any barrier between the gas and the path's start wasn't searched for in DFT. Beside those counts, a second search from 37 new starts, with another learned potential, offered DFT two further paths. The path that is given came from it. The lowest product was also sought by a second search, from new starts.", "clusters": "A value “on a cluster” is the slab's in HSE06-D3(BJ), plus the named method's less HSE06-D3(BJ)'s on H6F2O3Si2, which is cut from each structure around the reacting atoms, with H on its 4 cut bonds. A gas is its own cluster. Those runs are PySCF's, all-electron and scalar-relativistic (X2C), with density fitting and no counterpoise correction. The functionals are in x2c-TZVPPall with added diffuse functions, and the VV10 and rVV10 terms are evaluated on densities that were converged without them. CCSD(T) is on restricted Hartree–Fock orbitals in x2c-TZVPPall, with a frozen core, and without the empty natural orbitals that MP2 and HSE06 hardly fill. MP2 adds those orbitals and the step to x2c-QZVPPall with diffuse functions, without extrapolating. Whatever the cluster leaves out, such as most of a molecule's binding by dispersion, stays the hybrid's. As a test of the cut, the change from r²SCAN+rVV10 to HSE06-D3(BJ) in the barrier differs by 0.08 eV between cluster and slab, or 7% of that value. In six steps of deposition, ωB97M-V's values on a cluster lay a mean 0.07 eV (6%) from its values on the whole slab in our DFT code, mostly binding more, and 0.19 eV (25%) for one adsorption.", "zero_point_terms": "They are harmonic, from the vibrations of 9 atoms at and around the reacting bonds, with all the others held. DFT's are from central differences of 0.03 Å, which soften the turning of an X–H, so that a free H₂'s or HF's reads up to about 200i cm⁻¹. "}, "known_errors": ["Where 17 saddles from the same search were set against experiments, mostly for small molecules on silicon and metals, r²SCAN+rVV10's energy from the gas was off by 0.38 eV on average (70% of their mean size), and too low in 16. Against seven measured activation energies of eliminations from silanes, halodisilanes and germanes in the gas, r²SCAN+rVV10 with zero-point terms was off by 0.18 eV on average (8%), and missed our mark on the changes between like reactions (0.28 eV off, or about 100% of their mean size). On those molecules ωB97M-V (7%) and CCSD(T) (5%) met our marks. The highest step of one atom's removal didn't predict the measured activation energies of eight whole etches of Si and SiO₂, and missed our mark. Three of those, all by halogens or their atoms, had a stage for which no path to a stable product was found, and the other five were off by 0.8 eV on average (about 80%). These checks, and any counts of repeated searches, are from calculations in our DFT code, another code. The quickest 26 of 28 steps that were searched afresh in both codes had the same sort of outcome, though in one a search found only a part of the path. Their r²SCAN+rVV10 barriers and other energies differed by a mean 0.018 eV (under 2%), and by at most 0.05 eV but for two reaction energies (0.13 and 0.28 eV), whose searches probably found different products. The other 2 weren't compared.", "In a random 44 steps with a whole barrier, a harder search from another seed moved that by a mean 0.04 eV (3%), and lowered no highest saddle by over 0.05 eV, but in two it found only a barrier 0.3 or 0.5 eV (5 or 48%) higher. Of eight with a partial or stray path, it lowered one by 1.05 eV (75% of those barriers' mean). Of 11 with no barrier, it gave a saddle in one. ", "Energies are electronic ones, extrapolated to no smearing, with no zero-point, thermal or entropy terms and no spin–orbit coupling. They hold for this slab and coverage, and the slab's size wasn't varied for this case."], "reacting_bonds": {"mechanism_searched": "The reacting Si atom gains OH, and the O atom from which it parts gains H.", "site_and_mechanism": "directly", "bonds_to_form": ["Si72–O96", "O70–H97"], "bonds_to_break": ["O96–H97", "Si72–O70"]}, "outcome": "One saddle was found on the path.", "values": [{"quantity": "barrier", "definition": "The energy of the saddle less that of the adsorbed complex. The path itself starts 0.04 eV above the latter, and no barrier between those two was calculated.", "eV": {"r²SCAN+rVV10": 1.18, "CCSD(T) on a cluster": 1.33, "HSE06-D3(BJ)": 1.18, "rev-vdW-DF2": 1.09, "RPBE": 1.06, "ωB97M-V on a cluster": 1.23}, "agreement": "The slab's 3 methods with dispersion span 0.09 eV, or 8% of r²SCAN+rVV10's value.", "zero_point_term_to_add_eV": {"r²SCAN+rVV10": -0.08}}, {"quantity": "saddle's energy from the gas", "definition": "The energy of the saddle less that of the reactants apart. It's negative where the saddle lies below the gas's level.", "eV": {"r²SCAN+rVV10": 0.81, "CCSD(T) on a cluster": 1.05, "HSE06-D3(BJ)": 0.88, "rev-vdW-DF2": 0.78, "RPBE": 1.2, "ωB97M-V on a cluster": 0.93}, "agreement": "The slab's 3 methods with dispersion agree on the sign, and span 0.10 eV, or 12% of r²SCAN+rVV10's value. RPBE, without dispersion, has the same sign as r²SCAN+rVV10.", "zero_point_term_to_add_eV": {"r²SCAN+rVV10": -0.01}}, {"quantity": "reverse barrier", "definition": "The energy of the saddle less that of the path's end.", "eV": {"r²SCAN+rVV10": 0.9, "CCSD(T) on a cluster": 1.06, "HSE06-D3(BJ)": 0.92, "rev-vdW-DF2": 0.83, "RPBE": 0.93, "ωB97M-V on a cluster": 0.98}, "agreement": "The slab's 3 methods with dispersion span 0.09 eV, or 10% of r²SCAN+rVV10's value.", "zero_point_term_to_add_eV": {"r²SCAN+rVV10": -0.08}}, {"quantity": "largest rise", "definition": "Each method's own largest rise from one state to a later one, between the reactants and the products, among the states that it calculated. In r²SCAN+rVV10 it's from the adsorbed complex to the saddle.", "eV": {"r²SCAN+rVV10": 1.18, "CCSD(T) on a cluster": 1.33, "HSE06-D3(BJ)": 1.18, "rev-vdW-DF2": 1.09, "RPBE": 1.2, "ωB97M-V on a cluster": 1.23}, "agreement": "The slab's 3 methods with dispersion span 0.09 eV, or 8% of r²SCAN+rVV10's value.", "zero_point_term_to_add_eV": {"r²SCAN+rVV10": -0.08}}, {"quantity": "adsorption energy", "definition": "The energy of the adsorbed complex less that of the reactants apart. It's negative where the gas binds, before it reacts. Only places near the reacting sites were searched.", "eV": {"r²SCAN+rVV10": -0.37, "CCSD(T) on a cluster": -0.28, "HSE06-D3(BJ)": -0.3, "rev-vdW-DF2": -0.31, "RPBE": 0.15, "ωB97M-V on a cluster": -0.3}, "agreement": "The slab's 3 methods with dispersion agree on the sign, and span 0.07 eV, or 19% of r²SCAN+rVV10's value. RPBE, without dispersion, has the opposite sign to r²SCAN+rVV10.", "zero_point_term_to_add_eV": {"r²SCAN+rVV10": 0.08}}, {"quantity": "reaction energy", "definition": "The energy of the path's end less that of the reactants apart. It's negative where the step releases energy. The product is the minimum in which this path ends, and may not be the lowest.", "eV": {"r²SCAN+rVV10": -0.09, "CCSD(T) on a cluster": -0.01, "HSE06-D3(BJ)": -0.05, "rev-vdW-DF2": -0.04, "RPBE": 0.28, "ωB97M-V on a cluster": -0.05}, "agreement": "The slab's 3 methods with dispersion agree on the sign, and span 0.05 eV. RPBE, without dispersion, has the opposite sign to r²SCAN+rVV10.", "zero_point_term_to_add_eV": {"r²SCAN+rVV10": 0.07}}, {"quantity": "reaction energy to the lowest product found", "definition": "The same equation's energy, to the lowest product of a separate search over sites and conformers, which a learned potential proposed and DFT relaxed. No path to that product was calculated. This case's series take this value. Its route or site: directly. In it O60 is bonded to H97 and Si46; Si72 is bonded to F92, F93, O96 and O70; O96 is bonded to H98 and Si72; H97 is bonded to O60.", "eV": {"r²SCAN+rVV10": -0.3, "HSE06-D3(BJ)": -0.27, "rev-vdW-DF2": -0.3, "RPBE": -0.12}, "agreement": "The slab's 3 methods with dispersion agree on the sign, and span 0.03 eV, or 10% of r²SCAN+rVV10's value. RPBE, without dispersion, has the same sign as r²SCAN+rVV10."}], "rate_constants": {"about": "log₁₀ of rates in s⁻¹ over one saddle at one site, by harmonic transition-state theory. Each takes its method's energies, and r²SCAN+rVV10's quantum vibrations of the atoms that the zero-point terms cover, with those under 50 cm⁻¹ raised to that. The spread is that of the methods with dispersion. It isn't the whole error, since tunnelling, other paths, anharmonic motion and the other atoms' entropy are left out. None is given where a barrier is too low for the theory, or from a molecule that the method binds by under 3kT. They haven't been checked against measurements, and aren't rates of growth or etching.", "tables": [{"of": "From the gas over the saddle. It's for a free site and an ideal gas at 1 Torr, and holds while adsorbed molecules mostly desorb again. None is given where they would mostly fill the site.", "rates": [{"celsius": 25, "log10_per_second": {"r²SCAN+rVV10": -10.9, "CCSD(T) on a cluster": -15.0, "HSE06-D3(BJ)": -12.0, "rev-vdW-DF2": -10.5, "RPBE": -17.6, "ωB97M-V on a cluster": -12.9}, "spread_in_decades": 4.5}, {"celsius": 250, "log10_per_second": {"r²SCAN+rVV10": -5.3, "CCSD(T) on a cluster": -7.6, "HSE06-D3(BJ)": -5.9, "rev-vdW-DF2": -5.0, "RPBE": -9.1, "ωB97M-V on a cluster": -6.4}, "spread_in_decades": 2.6}, {"celsius": 600, "log10_per_second": {"r²SCAN+rVV10": -2.1, "CCSD(T) on a cluster": -3.5, "HSE06-D3(BJ)": -2.5, "rev-vdW-DF2": -2.0, "RPBE": -4.4, "ωB97M-V on a cluster": -2.8}, "spread_in_decades": 1.5}]}, {"of": "From the adsorbed complex over the saddle. The molecule can desorb instead, so this doesn't rank gases by how readily they react.", "rates": [{"celsius": 25, "log10_per_second": {"r²SCAN+rVV10": -6.7, "CCSD(T) on a cluster": -9.3, "HSE06-D3(BJ)": -6.6, "rev-vdW-DF2": -5.2, "RPBE": null, "ωB97M-V on a cluster": -7.5}, "spread_in_decades": 4.1}, {"celsius": 250, "log10_per_second": {"r²SCAN+rVV10": 1.1, "CCSD(T) on a cluster": -0.4, "HSE06-D3(BJ)": 1.1, "rev-vdW-DF2": 1.9, "RPBE": null, "ωB97M-V on a cluster": 0.6}, "spread_in_decades": 2.3}, {"celsius": 600, "log10_per_second": {"r²SCAN+rVV10": 5.2, "CCSD(T) on a cluster": null, "HSE06-D3(BJ)": null, "rev-vdW-DF2": 5.7, "RPBE": null, "ωB97M-V on a cluster": null}}]}, {"of": "Backwards from the path's end over the saddle.", "rates": [{"celsius": 25, "log10_per_second": {"r²SCAN+rVV10": -1.5, "CCSD(T) on a cluster": -4.1, "HSE06-D3(BJ)": -1.9, "rev-vdW-DF2": -0.2, "RPBE": -1.9, "ωB97M-V on a cluster": -2.8}, "spread_in_decades": 3.9}, {"celsius": 250, "log10_per_second": {"r²SCAN+rVV10": 4.5, "CCSD(T) on a cluster": 2.9, "HSE06-D3(BJ)": 4.2, "rev-vdW-DF2": 5.2, "RPBE": 4.2, "ωB97M-V on a cluster": 3.7}, "spread_in_decades": 2.3}, {"celsius": 600, "log10_per_second": {"r²SCAN+rVV10": 7.6, "CCSD(T) on a cluster": 6.7, "HSE06-D3(BJ)": 7.4, "rev-vdW-DF2": 8.0, "RPBE": 7.4, "ωB97M-V on a cluster": 7.1}, "spread_in_decades": 1.3}]}]}, "states": {"about": "All of these are r²SCAN+rVV10's, unless a key names another method. An atom's number is its place in the cell, and a bonded neighbour is any atom within about 1.3 times the sum of the covalent radii, which at a saddle can be a mere contact. Energies count from the surface before the step, with any arriving gas far away. An imaginary wavenumber is from DFT's curvature along a direction that the optimiser's model gave, so its size is roughly a lower limit. Stiff vibrations are the harmonic ones above 1300 cm⁻¹, of the atoms around the reacting bonds alone. A slab's gap and edges are those of the whole thin slab at its k-points, surface states and underside included, so they aren't the material's own. Where a molecule has no bound empty level, its LUMO is a state of its box. The dipole is the whole cell's, and is positive where its positive end is on top. Bader's charges are from VASP's smooth valence density, in basins that critic2 found, and in tests lay up to 0.23 e from those of our DFT code (about 6% of Si's, and 10% of H's). ", "in_order": [{"state": "the surface before the step", "is": "a minimum", "lengths_Å": {"Si72–O70": 1.61}, "bonded_neighbours_Å": {"O70": "Si79 1.61, Si72 1.61", "Si72": "F92 1.56, F93 1.58, O60 1.60, O70 1.61"}, "bader_charges_e": {"O70": -1.61, "Si72": 3.27}, "gap_eV": {"r²SCAN+rVV10": 6.49, "HSE06-D3(BJ)": 7.63}, "band_edges_from_the_vacuum_eV": {"r²SCAN+rVV10": {"highest_filled": -8.84, "lowest_empty": -2.35}, "HSE06-D3(BJ)": {"highest_filled": -9.82, "lowest_empty": -2.19}}, "dipole_e_Å": -0.9, "angles_deg": {"Si72–O70–Si79": 128}}, {"state": "the arriving gas", "is": "a molecule of H₂O", "lengths_Å": {"O96–H97": 0.96}, "stiff_vibrations_per_cm": [1629, 3778, 3882], "bonded_neighbours_Å": {"O96": "H97 0.96, H98 0.96", "H97": "O96 0.96"}, "bader_charges_e": {"O96": -1.25, "H97": 0.62}, "homo_lumo_gap_eV": {"r²SCAN+rVV10": 7.19, "HSE06-D3(BJ)": 7.95}}, {"state": "the adsorbed complex", "is": "a minimum off the path, the lowest that was found with the gas whole, which may lie at another site", "energy_eV": -0.37, "lengths_Å": {"O96–H97": 0.96, "H98–O38": 1.93, "O96–Si48": 3.27}, "stiff_vibrations_per_cm": [1623, 3693, 3836], "bonded_neighbours_Å": {"O38": "Si34 1.64, Si45 1.65", "Si48": "O35 1.62, O50 1.62, O63 1.63, O44 1.63", "O96": "H97 0.96, H98 0.97", "H97": "O96 0.96", "H98": "O96 0.97"}, "bader_charges_e": {"O38": -1.62, "Si48": 3.25, "O96": -1.29, "H97": 0.64, "H98": 0.65, "sum over the atoms from the gas": -0.01}, "gap_eV": {"r²SCAN+rVV10": 5.67, "HSE06-D3(BJ)": 6.86}, "dipole_e_Å": -0.82}, {"state": "the path's start", "is": "a minimum", "energy_eV": -0.34, "lengths_Å": {"Si72–O96": 3.12, "O70–H97": 2.27, "O96–H97": 0.96, "Si72–O70": 1.61}}, {"state": "the saddle", "is": "a saddle", "energy_eV": 0.81, "lengths_Å": {"Si72–O96": 1.76, "O70–H97": 1.24, "O96–H97": 1.17, "Si72–O70": 1.95}, "angles_deg": {"H97–O96–Si72": 86, "O70–Si72–O96": 71, "O96–H97–O70": 127, "Si72–O70–H97": 76}, "imaginary_wavenumber_per_cm": 929, "stiff_vibrations_per_cm": [1985, 3769], "bonded_neighbours_Å": {"O70": "H97 1.24, Si79 1.60, Si72 1.95", "Si72": "F93 1.59, F92 1.60, O60 1.63, O96 1.76, O70 1.95", "O96": "H98 0.97, H97 1.17, Si72 1.76", "H97": "O96 1.17, O70 1.24"}, "bader_charges_e": {"O70": -1.54, "Si72": 3.27, "O96": -1.39, "H97": 0.68, "sum over the atoms from the gas": -0.03}, "gap_eV": {"r²SCAN+rVV10": 6.47, "HSE06-D3(BJ)": 7.61}, "dipole_e_Å": -0.8}, {"state": "the path's end", "is": "a minimum", "energy_eV": -0.09, "lengths_Å": {"Si72–O96": 1.62, "O70–H97": 0.97, "O96–H97": 1.97, "Si72–O70": 3.0}, "stiff_vibrations_per_cm": [3691, 3807], "bonded_neighbours_Å": {"O70": "H97 0.97, Si79 1.60", "Si72": "F93 1.57, F92 1.57, O60 1.62, O96 1.62", "O96": "H98 0.96, Si72 1.62", "H97": "O70 0.97"}, "bader_charges_e": {"O70": -1.48, "Si72": 3.27, "O96": -1.47, "H97": 0.68, "sum over the atoms from the gas": -0.1}, "gap_eV": {"r²SCAN+rVV10": 6.45, "HSE06-D3(BJ)": 7.57}, "dipole_e_Å": -0.87}]}, "structures": {"about": "Positions in Å of the reacting groups and the atoms that hold them, with the vacuum along +z. The minima and saddles are r²SCAN+rVV10's. The slab is periodic in its plane, so two bonded atoms may be printed a cell apart.", "the path's start": "O60 8.13 5.94 13.04; O70 9.85 6.42 15.16; Si72 8.60 5.61 14.54; Si79 11.43 6.36 14.94; F92 7.39 5.77 15.51; F93 9.11 4.11 14.55; O96 8.95 8.70 14.29; H97 9.21 8.60 15.21; H98 8.42 9.51 14.27", "the saddle": "O60 7.94 5.95 13.05; O70 9.64 6.91 14.75; Si72 7.95 5.93 14.68; Si79 11.19 6.53 14.81; F92 6.46 5.44 14.99; F93 8.75 4.69 15.27; O96 7.70 7.45 15.52; H97 8.81 7.68 15.26; H98 6.94 8.02 15.34", "the path's end": "O60 7.75 5.90 13.03; O70 9.76 7.47 14.54; Si72 7.26 5.83 14.57; Si79 11.15 6.73 14.82; F92 5.86 5.12 14.63; F93 8.32 4.99 15.37; O96 7.19 7.25 15.34; H97 9.11 7.66 15.23; H98 6.70 7.98 14.95"}, "notes_on_the_results": {"doubts": ["This is one patch of 1.5 nm² of one glass, whose sites differ from each other and from other patches'. It has strained small rings, and hollows about 5 Å deep. Its highest filled level lies at its back."]}, "run_times": ["search for the lowest product with the learned potential PET-MAD and D3(BJ) (98 atoms): 632 s on 16 vCPUs (AMD EPYC).", "search for the step's paths with the learned potential PET-MAD and D3(BJ) (98 atoms): 2,006 s on 16 vCPUs (AMD EPYC).", "starts for a second search with the learned potential PET-MAD and D3(BJ) (98 atoms): 368 s on 8 vCPUs (AMD EPYC).", "searches for saddles and their ends with a learned potential, and not DFT (98 atoms): 42 s on one shared H100.", "single points on a second search's paths with the learned potential PET-MAD and D3(BJ) (98 atoms): 87 s on 4 vCPUs (AMD EPYC).", "first guesses at the step's saddles with the learned potential PET-MAD and D3(BJ) (98 atoms): 374 s on 16 vCPUs (AMD EPYC).", "relaxations with a learned potential, and not DFT (98 atoms): 53 s on one shared H100.", "checks of the proposed structures with the learned potential PET-MAD and D3(BJ) (98 atoms): 21 s on 8 vCPUs (AMD EPYC).", "single points of a molecule or a capped cluster in HSE06-D3(BJ), ωB97M-V, r²SCAN+rVV10, in a triple-zeta basis, in PySCF, 5 runs (3 to 13 atoms): 12 to 120 s each on 8 vCPUs (AMD EPYC).", "CCSD(T) of a molecule or a capped cluster in a triple-zeta basis, with MP2 in a quadruple-zeta one, in PySCF, 2 runs (3 to 10 atoms): 6 to 128 s each on 8 vCPUs (AMD EPYC).", "CCSD(T) of a molecule or a capped cluster in a triple-zeta basis, with MP2 in a quadruple-zeta one, in PySCF, 3 runs (13 atoms): 168 to 190 s each on 16 vCPUs (AMD EPYC, Intel Xeon)."]}